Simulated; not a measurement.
{"formula": "Y3Ir7Zn2", "space_group": "R-3m", "property": "electric field gradients and quadrupole couplings", "method": {"name": "r²SCAN", "program": "dft", "known_error": "These runs use's own PAW data, which differ from the ground state's."}, "notes": ["The gradients are for atoms at rest. Vzz is the tensor's principal value of largest size. A coupling is the size of eQVzz/h, for the isotope's tabulated quadrupole moment Q (Stone, IAEA, INDC(NDS)-0833, 2021). A site's number counts its element's sites in the structure's order.", "Spin–orbit coupling is left out, which can move the gradients at and beside Ir. In our tests it moved some heavy elements' by next to nothing, and Bi's in Bi₂Se₃ by over half."], "caution": "Some of these results are doubtful; see the notes after them.", "values": {"sites": {"Y1": {"Vzz_1e21_V_per_m2": 2.54, "asymmetry": 0.0}, "Y2": {"Vzz_1e21_V_per_m2": -0.35, "asymmetry": 0.0}, "Ir1": {"Vzz_1e21_V_per_m2": -19.5, "asymmetry": 0.0, "Vzz_axis": "along c", "isotope": "191Ir", "quadrupole_coupling_size_MHz": 384, "highest_NQR_line_MHz": 192}, "Ir2": {"Vzz_1e21_V_per_m2": -23.6, "asymmetry": 0.08, "Vzz_axis": "at 57° to its shortest bond (to Zn)", "isotope": "191Ir", "quadrupole_coupling_size_MHz": 466, "highest_NQR_line_MHz": 233}, "Zn": {"Vzz_1e21_V_per_m2": -8.46, "asymmetry": 0.0, "isotope": "67Zn", "quadrupole_coupling_size_MHz": 24.9, "highest_NQR_line_MHz": 7.48}}}, "structure": {"cell": {"a": 5.377, "c": 24.844}, "sites": [["Y", "3a", 0, 0, 0], ["Y", "6c", 0, 0, 0.141], ["Ir", "3b", 0, 0, 0.5], ["Ir", "18h", 0.1632, 0.8368, 0.2503], ["Zn", "6c", 0, 0, 0.3353]], "relaxed_in": "r²SCAN", "starting_structure": "a calculated one from the Alexandria database"}, "ground_state": {"method": "r²SCAN", "program": "dft", "energy_above_hull_meV_per_atom": 6, "magnetic_order": "none"}, "notes_on_the_results": {"notes": ["By Löwdin's projections in the DFT code, Ir1's d orbitals hold 7.87 electrons, and dxy + dx²−y² − (dxz + dyz)/2 − dz² is +0.28, with z along the axis of Vzz; Ir2's d orbitals hold 8.10 electrons, and dxy + dx²−y² − (dxz + dyz)/2 − dz² is +0.25, with z along the axis of Vzz. These counts move charge from anions to cations, so they compare only between sites with like neighbours, and to about 0.03 electron. A positive imbalance makes Vzz more positive, but uneven p orbitals, which aren't counted, often outweigh it.", "The gradient at Ir1 and Ir2 is less sure than the known error says.", "At Y1, Y2 and Zn, a coarser mesh of k-points may change the gradient by up to a quarter, or by 0.04 × 10²¹ V/m² where it is small."]}, "run_times": {"this_property": ["r²SCAN single point with electric field gradients (12 atoms, 864 k-points): 59 s on 4 vCPUs (Intel Xeon).", "r²SCAN single point with electric field gradients on a coarser k-mesh as a check (12 atoms, 500 k-points): 49 s on 4 vCPUs (Intel Xeon).", "r²SCAN single point (12 atoms, 500 k-points): 31 s on 4 vCPUs (AMD EPYC).", "Together these used 9.3 vCPU-minutes."]}}